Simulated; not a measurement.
{"formula": "Rb2SnVI6", "space_group": "Fm-3m", "property": "relaxed structure and formation energy", "method": {"name": "r²SCAN+U+rVV10 (U = 1 eV on V)", "program": "our DFT code", "known_error": "On oxides and halides with a U in our tests, it missed measured formation enthalpies by 0.03 eV per atom and volumes by 2% on average. Its competing phases and elements may have used any of our builds. Put on one zero, their energies agreed within 0.13 meV per atom in nine of ten, but about one magnetic run in fifty ended in another state."}, "notes": ["A learned potential took the relaxation's first steps, and DFT finished it. No distortion of lower symmetry was looked for, except any that an order of spins or orbitals brings, so the crystal may be unstable against one.", "The values with spin–orbit coupling rest on a further run, with no atom moved and the spins started along c. All the others leave it out. In our tests on six compounds, our DFT code and VASP differed by 0.01 eV per atom on average in the coupling's effect on the formation energy.", "The hull is built from a list of measured and predicted phases of these elements, in the same method. Most of those were relaxed by a learned potential and then loosely by DFT, which in a few left the potential's cell as it was.", "The energies of the metals with a U, and of O₂, F₂ and Cl₂, each have a shift that is fitted to measured formation enthalpies.", "Our list of phases has no other structure of this formula, so none was compared.", "Its gap is called direct or indirect in the zone of the magnetic cell, which is twice as large as the crystal's primitive cell and folds its bands.", "In our tests on five chlorides and bromides, the gap in r²SCAN with a U was up to 1.5 eV too narrow.", "r²SCAN+U+rVV10 can choose the wrong magnetic order, or give one to a crystal that really has none."], "values": {"formation_energy_eV_per_atom": -1.008, "energy_above_hull_meV_per_atom": 82, "band_gap_eV": 2.28, "gap_is_direct": false, "least_direct_gap_eV": 2.33, "density_g_per_cm3": 4.4, "volume_Å3_per_atom": 41.62, "magnetic_order": "antiferromagnetic", "kind_of_order_is_decided_in_this_method": true, "net_moment_μB_per_formula_unit": 0.0, "formation_energy_with_spin_orbit_eV_per_atom": -0.99, "band_gap_with_spin_orbit_eV": 2.22, "dimensions_of_bonding": 3, "is_polar": false, "nearest_neighbours_Å": {"V–I": 2.85, "Sn–I": 3.08, "Rb–I": 4.19}, "neighbours": {"Rb": "12 I at 4.19 Å [RbI₁₂ cuboctahedron]", "Sn": "6 I at 3.08 Å [SnI₆ octahedron]", "V": "6 I at 2.85 Å [VI₆ octahedron]", "I": "1 V at 2.85 Å, 1 Sn at 3.08 Å (V–I–Sn 180°) and 4 Rb at 4.19 Å"}, "lowest_mixture_of_other_formulas": [{"formula": "Rb4SnI6", "space_group": "R-3c", "share_of_atoms": 0.367, "formation_energy_eV_per_atom": -1.405, "structure_is_from": "Alexandria"}, {"formula": "RbSnI3", "space_group": "Pnma", "share_of_atoms": 0.333, "formation_energy_eV_per_atom": -1.028, "structure_is_from": "the Materials Project"}, {"formula": "VI2", "space_group": "P-3m1", "share_of_atoms": 0.3, "formation_energy_eV_per_atom": -0.774, "structure_is_from": "the Materials Project"}], "energy_above_that_mixture_meV_per_atom": 82}, "structure": {"cell": {"a": 11.852}, "sites": [["Rb", "8c", 0.25, 0.25, 0.25], ["Sn", "4a", 0, 0, 0], ["V", "4b", 0.5, 0.5, 0.5], ["I", "24e", 0.2596, 0, 0]], "relaxed_in": "r²SCAN+U+rVV10 (U = 1 eV on V)", "before_relaxation": {"source": "a calculated one from the Alexandria database", "space_group": "Fm-3m", "cell": {"a": 11.979}, "sites": [["Rb", "8c", 0.25, 0.25, 0.25], ["Sn", "4a", 0, 0, 0], ["V", "4b", 0.5, 0.5, 0.5], ["I", "24e", 0.2616, 0, 0]]}}, "notes_on_the_results": {"notes": ["Through its 6 I, Sn shares corners with 6 V. Through its 6 I, V shares corners with 6 Sn. That count leaves out Rb.", "The formation energy is relative to bcc Rb, grey Sn, V's fitted energy and solid I₂.", "Occupations of the d shells' natural orbitals, out of 1 for each spin, with U = 1 eV on V: V, majority 0.99 × 3, 0.20 × 2 and minority 0.13 × 2, 0.03 × 3."]}, "run_times": {"relaxation_and_ground_state": ["The learned potential PET-OMat, first guess at the structure, which DFT may not use (10 atoms): 9 s on 4 vCPUs (AMD EPYC).", "Our DFT code, r²SCAN+U+rVV10 single point, 5 runs (spin-polarised): from 5 s (10 atoms, 3×3×3 k-mesh, light settings) to 14 s (20 atoms, 16 k-points, light settings) on 4 vCPUs (AMD EPYC), summing to 43 s.", "Our DFT code, r²SCAN+U+rVV10 relaxation (10 atoms, 3×3×3 k-mesh, spin-polarised, 4 steps): 10 s on 4 vCPUs (AMD EPYC).", "Our DFT code, r²SCAN+U+rVV10 relaxation, 3 runs (spin-polarised, 2 steps): from 12 s (10 atoms, 5×5×5 k-mesh) to 22 s (20 atoms, 64 k-points) on 16 vCPUs (Intel Xeon), summing to 49 s.", "Our DFT code, r²SCAN+U+rVV10 single point (10 atoms, 3×3×3 k-mesh, light settings): 10 s on 4 vCPUs (AMD EPYC).", "Our DFT code, r²SCAN+U+rVV10 single point with band energies, 5 runs (20 atoms, spin-polarised): from 15 s (16 k-points, bands at 8 k-points) to 92 s (64 k-points, bands at 20 k-points) on 16 vCPUs, summing to 3.9 min.", "Our DFT code, r²SCAN+U+rVV10+SOC single point with band energies (20 atoms, 16 k-points, bands at 8 k-points): 40 s on 16 vCPUs (AMD EPYC).", "Together these used 90 vCPU-minutes."]}}